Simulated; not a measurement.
{"formula": "Ga2Se3", "space_group": "Cc", "property": "relaxed structure and ground state", "method": {"name": "RPBE", "program": "dft", "in_general": "The crystal is relaxed with density functional theory in a plane-wave PAW code, using RPBE, a GGA functional, with spin. DFT starts from a learned potential's guess (PET-MAD or PET-OMat) where that lies near the starting structure, and from the starting structure too where the guess goes far. A few collinear magnetic orders are tried wherever a moment survives, and the relaxation keeps the starting symmetry unless such an order lowers it. All this is at 0 K, for perfectly ordered crystals, without zero-point energy, spin–orbit coupling, a Hubbard U or long-range dispersion forces."}, "structure": {"cell": {"a": 6.95, "b": 12.31, "c": 6.872, "beta": 108.29}, "sites": [["Ga", "4a", 0, 0.0858, 0], ["Ga", "4a", 0.036, 0.2492, 0.5049], ["Se", "4a", 0.1401, 0.4077, 0.3639], ["Se", "4a", 0.1509, 0.2523, 0.8896], ["Se", "4a", 0.1547, 0.0768, 0.3829]], "relaxed_in": "RPBE", "starting_structure": "a measured one from the Crystallography Open Database", "before_relaxation": {"space_group": "Cc", "cell": {"a": 6.66, "b": 11.65, "c": 6.66, "beta": 108.12}, "sites": [["Ga", "4a", 0, 0.0798, 0], ["Ga", "4a", 0.0301, 0.2568, 0.5033], ["Se", "4a", 0.1312, 0.4207, 0.3632], ["Se", "4a", 0.1411, 0.2572, 0.8927], ["Se", "4a", 0.1678, 0.0818, 0.3884]]}}, "values": {"volume_Å3_per_atom": 27.91, "density_g_per_cm3": 4.48, "formation_energy_eV_per_atom": -0.556, "band_gap_eV": 1.09, "least_direct_gap_eV": 1.09, "magnetic_order": "none"}, "measured": ["Measured at an unlisted temperature: a = 6.660 Å, b = 11.650 Å, c = 6.660 Å and β = 108.12° (Acta Crystallographica C 39, 968, 1983; COD 2020137). The relaxed volume is 13.7% larger. In the measured cell, the relaxed fractional coordinates put every atom within 0.16 Å of its measured place."], "notes_on_the_results": {"notes": ["Relaxed Ga₂Se₃: space group Cc, 10 atoms in the primitive cell, 27.91 Å³ per atom, 4.48 g/cm³", "Neighbours: Ga1 has 4 Se at 2.38 to 2.53 Å [GaSe₄ tetrahedron, angles 102 to 118°]. Ga2 has 4 Se (1 at 2.39, 2 at 2.51 and 1 at 2.54 Å) [GaSe₄ tetrahedron]. Se1 has 2 Ga at 2.38 and 2.39 Å (106° apart). Se2 has 3 Ga (1 at 2.51, 1 at 2.53 and 1 at 2.54 Å). Se3 has 3 Ga (2 at 2.51 and 1 at 2.52 Å). The shortest Ga–Ga distance is 3.82 Å.", "Formation energy: −0.556 eV per atom, from α-Ga (space group Cmce) and trigonal Se (space group P3_121).", "Magnetism: no moments survive from a start with parallel spins.", "Band gap (RPBE): 1.09 eV, direct, at Γ."]}, "run_times": {"this_calculation": ["RPBE single point, 2 runs (10 atoms): 24 s (36 k-points, spin-polarised) and 33 s (135 k-points) on 4 vCPUs (Intel Xeon).", "RPBE relaxation (10 atoms, 36 k-points, 7 steps): 32 s on 4 vCPUs (Intel Xeon).", "RPBE single point with band energies, 2 runs (10 atoms, 36 k-points): 11 s (bands at 13 k-points) and 22 s (bands at 64 k-points) on 4 vCPUs (AMD EPYC).", "Together these used 8.1 vCPU-minutes."]}}